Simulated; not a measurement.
{"formula": "Mg2Si2AsP3", "space_group": "C2", "property": "point defect", "of": {"defect": "Si on Mg's site"}, "method": {"name": "r²SCAN supercell at one k-point, searched from several starting structures in PBEsol, corrected for its size, and set against HSE06's band edges", "program": "VASP 6.6.1, with our DFT code for the band edges and the permittivity, and pydefect 0.10.1 for the correction", "known_error": "This sort of defect wasn't checked systematically, but donors' levels deeper than 0.1 eV were 0.4 eV from measured ones on average, and anion vacancies' 0.6 eV; formation energies were 0.5 eV off for Schottky and Frenkel pairs, nearly all in halides, and a like calculation of neutral oxygen vacancies was 0.8 eV off."}, "notes": ["Charges from +2 to −2 were calculated, in a supercell of 48 atoms whose images lie 10.5 Å apart. There, at one mean-value k-point, away from Γ, VASP relaxed 17 defect structures with PBEsol, and then, with r²SCAN, the best at each charge that the defect held. A relaxation stops, often at its first step in the second functional, once it is predicted to gain under 4 meV more in the first or 8 meV in the second, and that gain is counted. One that runs out of steps may have up to 50 meV left. The size correction (after Kumagai and Oba) uses a static permittivity of 10.2 to 10.6 by axis.", "The remaining notes are on the crystal's structure and ground state.", "The gap in r²SCAN is typically 20 to 30% too narrow, by our tests."], "caution": "Some of these results are doubtful; see the notes after them.", "structure": {"cell": {"a": 11.771, "b": 5.752, "c": 5.788, "beta": 118.86}, "sites": [["Mg", "4c", 0.129, 0, 0.8723], ["Si", "4c", 0.127, 0.512, 0.3821], ["As", "2a", 0, 0.2937, 0], ["P", "2b", 0, 0.7171, 0.5], ["P", "4c", 0.2502, 0.2594, 0.7063]], "relaxed_in": "r²SCAN", "starting_structure": "a calculated one from the Open Quantum Materials Database"}, "values": {"host_band_gap_eV": 1.93, "stable_charges": [2, 1, 0], "transition_levels": [{"charges": "+2/+1", "above_valence_band_eV": 1.22, "below_conduction_band_eV": 0.71}, {"charges": "+1/0", "above_valence_band_eV": 1.55, "below_conduction_band_eV": 0.38}], "formation_energy_with_fermi_level_at_valence_band_top_eV": {"+2": -0.79, "+1": 0.43, "0": 1.99, "-1": 4.37}, "formation_energy_with_fermi_level_in_mid_gap_eV": 1.14, "growth_for_these_energies": {"favours_the_defect": "most", "chemical_potentials_from_elements_at_0_K_eV": {"Si": 0.0, "Mg": -1.19}, "in_equilibrium_with": ["solid MgSiP₂ from the Materials Project", "solid SiAs (structure by analogy)"]}, "opposite_growth": {"chemical_potentials_from_elements_at_0_K_eV": {"Si": -0.28, "Mg": -1.28}, "in_equilibrium_with": ["solid MgSiP₂ from the Materials Project", "solid Mg₃As₂ from the Materials Project", "solid MgAs₄ from the Materials Project"], "adds_to_formation_energy_eV": 0.19}, "unpaired_electrons": {"+2": 0, "+1": 1, "0": 0}, "capture_of_a_carrier": {"charge_before": 1, "captures": "hole", "zero_phonon_line_eV": 1.22, "relaxation_energy_eV": 0.4, "mean_phonon_energy_meV": 34, "huang_rhys_factor": 11.6, "classical_barrier_to_nonradiative_capture_eV": 0.43, "emission_peak_if_radiative_eV": 0.83, "emission_width_at_300_K_eV": 0.36}}, "ground_state": {"method": "r²SCAN", "program": "our DFT code", "energy_above_hull_meV_per_atom": 3, "magnetic_order": "none"}, "notes_on_the_results": {"notes": ["Aligned by the mean electrostatic potential, HSE06's valence-band top lies 0.29 eV below r²SCAN's, and its conduction-band bottom 0.07 eV above r²SCAN's, whose gap is 1.58 eV with the supercell's settings. Unless it is said below, a deep level stays put while those edges move, so its depth changes by that edge's shift.", "No negative state was found to be stable in the gap (though the crossing (0/−1) lies only 0.45 eV inside the conduction band).", "At a charge of +2, it has 3 P at 2.36 Å and 1 As at 2.45 Å, where Mg had 3 P at 2.55 Å and 1 As at 2.61 Å. At a charge of +1, with one unpaired electron and 63% of the atoms' spin on one Si and two P, it has 3 P at 2.38 Å and 1 As at 2.47 Å, where Mg had 3 P at 2.55 Å and 1 As at 2.61 Å. At a charge of 0, it has 3 P at 2.41 to 2.46 Å and 1 As at 2.54 Å, where Mg had 3 P at 2.55 Å and 1 As at 2.61 Å, and lies 0.4 Å off the site.", "These energies put the crystal 3 meV per atom above its competing phases of other formulas, which is within the functional's error, so it is taken as level with them, which narrows the chemical potentials' range or fixes them.", "At a charge of +1 the defect can capture a hole from the valence-band top, which frees 1.22 eV. The atoms then move, by 2.8 amu^½ Å in mass-weighted distance, and give 0.40 eV to phonons, so the emission peaks at 0.83 eV. Of that relaxation, 0.06 eV is the correction for the cell's size, mostly for the ions' polarisation beyond it. The motion and its forces are only those within the cell. By the forces that set off that motion, the phonons' mean energy is 34 meV, and so the Huang–Rhys factor is 12. That makes the band 0.27 eV wide at half its height in the cold, and 0.36 eV at 300 K. The two states' parabolas cross 0.43 eV up, which is the classical barrier to capture without light. Any error in HSE06's gap passes into these energies. Stiff modes rule the phonons' mean energy, so the Huang–Rhys factor is a lower bound. In our tests in GaN, this method's emission peaks were 0.15 to 0.9 eV too low.", "With the Fermi level at the valence-band top, the formation energy is 7.07 eV at a charge of −2. By these runs that charge is never stable, and in a larger cell the defect may not keep it.", "With the Fermi level less than 0.39 eV above the valence-band top its energy is below zero, so it would form until it had pushed the Fermi level back.", "At a charge of −1, where it isn't stable, the last carriers may be the band's own, which only so small a cell holds near the defect. Only the nearest neighbours are listed, so longer bonds may be left out."]}, "run_times": {"this_property": ["Our DFT code, r²SCAN single point (8 atoms, 60 k-points): 11 s on 4 vCPUs (AMD EPYC).", "Our DFT code, HSE06 single point with band energies (8 atoms, 60 k-points, bands at 4 k-points): 62 s on 16 vCPUs (AMD EPYC).", "Our DFT code, r²SCAN single point with band energies (8 atoms, 5×5×5 k-mesh, bands at 4 k-points): 10 s on 4 vCPUs (AMD EPYC).", "Our DFT code, r²SCAN DFPT Γ-point phonons, permittivity and Born charges with their ground state (8 atoms, 96 k-points, further k-points of its own for the field's response): 38 s on 16 vCPUs (AMD EPYC).", "pydefect, finite-size charge corrections, 18 runs: 2 to 3 s each on 4 vCPUs (AMD EPYC), summing to 46 s.", "Its runs, timed or not, include those on the perfect crystal, and any on an element, but not those behind its hull of competing phases."]}}